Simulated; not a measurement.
{"formula": "Sr2Pd3Bi3", "space_group": "Immm", "property": "optical response and colour of a metal", "method": {"name": "r²SCAN+rVV10", "program": "dft", "known_error": "In our tests on 21 metals, its reflectance near 633 nm missed the measured one by 4 percentage points in the median, but by 19 to 28 in copper, TiN and AuAl₂, and in an earlier test by 38 in VN."}, "notes": ["The spectrum is that of independent particles, without local fields or spin–orbit coupling. The free electrons' damping isn't calculated, but taken as 0.1 eV. The transitions between bands are smeared by 0.1 eV, and their lifetimes, which would smooth peaks and dips, are left out.", "A reflectance is a flat surface's at normal incidence, and the colour is that of its mirror reflection in daylight. They and ε are means over polarisations. The film is free-standing and has that mean ε, and the sunlight is AM1.5G. The sphere is far smaller than the wavelength, and a value for a range is a mean over photon energy. The dip is the lowest clear local minimum from 390 to 750 nm, and its place is only rough.", "The lowest plasmon is taken as the first energy at which ε₁ rises through zero with an ε₂ under 2, or under 5 if that zero is sharp. The strongest peak of energy loss can lie far higher. Over 8 eV ε₁ often grazes zero, so the plasmon can be many eV wide, and another zero could have counted. Its energy hasn't been tested against measurement."], "structure": {"cell": {"a": 4.569, "b": 4.776, "c": 39.057}, "sites": [["Sr", "4i", 0, 0, 0.1756], ["Sr", "4j", 0.5, 0, 0.4326], ["Pd", "2a", 0, 0, 0], ["Pd", "2c", 0.5, 0.5, 0], ["Pd", "4j", 0.5, 0, 0.1091], ["Pd", "4j", 0.5, 0, 0.2472], ["Bi", "4i", 0, 0, 0.2854], ["Bi", "4i", 0, 0, 0.3632], ["Bi", "4j", 0.5, 0, 0.0406]], "relaxed_in": "r²SCAN+rVV10", "starting_structure": "a guess, made by putting other elements into another crystal's structure, and relaxing or resizing it with learned potentials"}, "values": {"unscreened_plasma_energy_of_free_electrons_eV": 3.39, "least_unscreened_plasma_energy_over_polarisations_eV": 2.92, "polarisation_of_plasmon_and_onset": "along b", "lowest_plasmon_eV": 11.92, "interband_onset_eV": null, "reflectance_percent": {"450 nm": 47, "550 nm": 43, "633 nm": 46, "650 nm": 46}, "permittivity_at_633_nm": {"ε1": 0.25, "ε2": 12}, "dip_in_reflectance": {"wavelength_nm": 560, "reflectance_percent": 43}, "interband_ε2": {"0.5 eV": 29, "0.75 eV": 23, "1 eV": 25, "1.25 eV": 16, "1.5 eV": 15, "2 eV": 12, "3 eV": 9.3, "5 eV": 6.4}, "colour_CIELAB": {"L*": 72, "a*": 2, "b*": -4, "C*": 4}, "sunlight_absorbed_by_an_opaque_piece_percent": 51, "daylight_through_a_10_nm_film_percent": 38, "width_of_hyperbolic_range_eV": 0.0, "absorption_of_a_small_sphere_in_water_um2_per_um3": {"400 to 700 nm": 20, "700 to 1350 nm": 7.8}, "mean_interband_ε2_from_800_to_2500_nm": 21}, "ground_state": {"method": "r²SCAN+rVV10", "program": "dft", "energy_above_hull_meV_per_atom": 50, "magnetic_order": "none"}, "notes_on_the_results": {"notes": ["The free electrons' plasma energy is 3.39 eV (3.5 along a, 3.7 along b and 2.9 along c). The plasmon is given for light polarised along b, where the crystal conducts best. That polarisation's ε₁ first rises through zero at 0.94 eV, but with an ε₂ of 14 that is too damped to count as a plasmon. The lowest zero that is sharp, or has little loss, is the plasmon at 11.92 eV.", "For light polarised along b, the ε₂ of the transitions between bands is already over 1 at 0.3 eV, the lowest energy that is looked at, so no onset is given. A clear window, in which it stays under 1 just above the plasmon, is looked for only where the plasmon lies under 5 eV.", "At 633 nm, by axis, ε is 5.8 + 7.4i along a, 1.6 + 15i along b and −6.6 + 15i along c. Depending on the polarisation, it reflects 31% along a, 47% along b and 59% along c, a contrast of 29 points by the unrounded values.", "The absorption of a small sphere of it in water has no strong, clear peak between 0.5 and 5 eV, but rises to 63 μm² per μm³ by 5 eV. The sphere's plasmon needs ε₁ near −3.5 and a small ε₂.", "From 0.94 eV to 3.37 eV, ε₁ is negative for one polarisation and positive for another, and that is the widest of several such stretches. But to count as hyperbolic it has to be larger in size than ε₂ in both, and no such range is 0.05 eV wide. Within that stretch it comes nearest at 2.60 eV, where ε is 8.2 + 10i along a, 1.1 + 12i along b and −8.0 + 9.9i along c."]}, "run_times": {"this_property": ["r²SCAN+rVV10 single point with independent-particle optics (16 atoms, 160 k-points, 80-point k-mesh for the optics, 288 bands, k·p interpolation between the k-points): 2.4 min on 16 vCPUs (Intel Xeon)."]}}